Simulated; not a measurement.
{"formula": "K3Os2P3", "space_group": "P2_1/m", "property": "Mössbauer parameters", "of": {"nucleus": "189Os"}, "method": {"name": "r²SCAN", "program": "dft", "known_error": "These runs use's own PAW data, which differ from the ground state's."}, "notes": ["The parameters are for atoms at rest. Velocities are for the γ ray of 36.2 keV. The coupling is eQVzz, for the ground level's tabulated quadrupole moment Q of +860 mb (Stone, IAEA, INDC(NDS)-0833, 2021).", "The isomer shift is against a source of ¹⁸⁹Ir, from the density at the nucleus by a straight line that is fitted to the measured shifts of 5 sites. So few sites, none of them in an alloy, make the known error itself unsure, and three of them are complex ions, which we calculated in salts of our own choice. We haven't compared this nucleus's calculated couplings with measured ones.", "Spin–orbit coupling is left out, which can move the gradients at and beside Os. In our tests it moved some heavy elements' by next to nothing, and Bi's in Bi₂Se₃ by over half."], "structure": {"cell": {"a": 7.219, "b": 5.711, "c": 9.748, "beta": 109.01}, "sites": [["K", "2e", 0.0372, 0.25, 0.1506], ["K", "2e", 0.3525, 0.25, 0.9387], ["K", "2e", 0.959, 0.25, 0.5886], ["Os", "4f", 0.4862, 0.5002, 0.3507], ["P", "2e", 0.3234, 0.25, 0.4658], ["P", "2e", 0.6638, 0.25, 0.2621], ["P", "2e", 0.716, 0.25, 0.8156]], "relaxed_in": "r²SCAN", "starting_structure": "a guess, made by putting other elements into another crystal's structure, and relaxing or resizing it with learned potentials"}, "values": {"sites": {"Os": {"isomer_shift_mm_per_s": 0.13, "quadrupole_coupling_mm_per_s": -15.76, "Vzz_1e21_V_per_m2": -22.1, "asymmetry": 0.45, "Vzz_axis": "at 63° to its shortest bond (to P)"}}}, "ground_state": {"method": "r²SCAN", "program": "dft", "energy_above_hull_meV_per_atom": 0, "magnetic_order": "none"}, "notes_on_the_results": {"notes": ["By Löwdin's projections in the DFT code, Os's d orbitals hold 7.20 electrons, and dxy + dx²−y² − (dxz + dyz)/2 − dz² is −0.01, with z along the axis of Vzz. These counts move charge from anions to cations, so they compare only between sites with like neighbours, and to about 0.03 electron. A positive imbalance makes Vzz more positive, but uneven p orbitals, which aren't counted, often outweigh it."]}, "run_times": {"this_property": ["r²SCAN single point with electric field gradients (16 atoms, 490 k-points): 60 s on 4 vCPUs (Intel Xeon).", "r²SCAN single point with electric field gradients on a coarser k-mesh as a check (16 atoms, 240 k-points): 2.8 min on 4 vCPUs (Intel Xeon).", "r²SCAN single point (16 atoms, 240 k-points): 12 s on 16 vCPUs (AMD EPYC).", "Together these used 18 vCPU-minutes."]}}